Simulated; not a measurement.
{"formula": "C24H20BRb", "space_group": "I-42m", "property": "Raman spectrum", "method": {"name": "harmonic modes at Γ, from force constants by displacements in r²SCAN+rVV10, and Born charges and Raman tensors by perturbation theory in r²SCAN, with Placzek's formula for a powder's areas at 532 nm and 300 K, off resonance", "program": "The DFT code, with our own scripts for the modes, their symmetries and their areas", "known_error": "In our tests on 40 insulators, half of 110 measured Raman lines were met within 1.4%, and nine in ten within 7%; the line of largest area was the one that is measured strongest in 8 of 10 crystals (whose spectra we took from memory), and no efficiency was set against a measured one."}, "notes": ["Strongest means of largest area. Widths aren't calculated, and a narrow line may stand taller.", "Only a few kinds of bond are examined in naming a mode's motion, so it may also stretch others.", "Polar modes are given at their transverse frequencies, with only the Raman area that is scattered within about 15 cm⁻¹ of those. Their longitudinal and oblique waves scatter at other frequencies, and are left out of the lines, the total and the shares.", "Stability away from Γ wasn't calculated.", "The remaining notes are on the crystal's structure and ground state.", "The gap in r²SCAN+rVV10 is typically 20 to 30% too narrow, by our tests."], "caution": "Some of these results are doubtful; see the notes after them.", "structure": {"cell": {"a": 11.008, "c": 7.984}, "sites": [["Rb", "2a", 0, 0, 0], ["B", "2b", 0, 0, 0.5], ["C", "8i", 0.0824, 0.0824, 0.3729], ["C", "8i", 0.2096, 0.2096, 0.1164], ["C", "16j", 0.0395, 0.1926, 0.3065], ["C", "16j", 0.1014, 0.2554, 0.1812], ["H", "8i", 0.2571, 0.2571, 0.0168], ["H", "16j", 0.0459, 0.2292, 0.6482], ["H", "16j", 0.0644, 0.3398, 0.1328]], "relaxed_in": "r²SCAN+rVV10", "starting_structure": "a measured one from the Crystallography Open Database"}, "values": {"lines_allowed_by_symmetry": 86, "strongest_line_cm-1": 117, "strongest_line_percent_of_area": 12, "strongest_line_efficiency_1e-9_per_cm_per_sr": 130, "total_efficiency_1e-9_per_cm_per_sr": 1100, "lines": [{"frequency_cm-1": 69, "symmetry": "E", "area_percent_of_strongest": 6, "kinetic_energy_and_motion": "C 61%, Rb 32%"}, {"frequency_cm-1": 75, "symmetry": "B1", "area_percent_of_strongest": 2, "kinetic_energy_and_motion": "C 88%; bends C₂₄H₂₀B groups"}, {"frequency_cm-1": 87, "symmetry": "E", "area_percent_of_strongest": 17, "kinetic_energy_and_motion": "C 70%; bends C₂₄H₂₀B groups"}, {"frequency_cm-1": 99, "symmetry": "E", "area_percent_of_strongest": 9, "kinetic_energy_and_motion": "C 66%, Rb 23%"}, {"frequency_cm-1": 114, "symmetry": "B2", "area_percent_of_strongest": 88, "kinetic_energy_and_motion": "C 86%; bends C₂₄H₂₀B groups"}, {"frequency_cm-1": 117, "symmetry": "A1", "area_percent_of_strongest": 100, "kinetic_energy_and_motion": "C 89%; bends C₂₄H₂₀B groups"}, {"frequency_cm-1": 118, "symmetry": "B2", "area_percent_of_strongest": 1, "kinetic_energy_and_motion": "Rb 77%, C 20%"}, {"frequency_cm-1": 148, "symmetry": "E", "area_percent_of_strongest": 36, "kinetic_energy_and_motion": "C 74%, H 17%; bends C₂₄H₂₀B groups"}, {"frequency_cm-1": 152, "symmetry": "B1", "area_percent_of_strongest": 59, "kinetic_energy_and_motion": "C 79%, H 21%; bends C₂₄H₂₀B groups"}, {"frequency_cm-1": 220, "symmetry": "E", "area_percent_of_strongest": "<1", "kinetic_energy_and_motion": "C 85%; bends C₂₄H₂₀B groups"}, {"frequency_cm-1": 246, "symmetry": "A1", "area_percent_of_strongest": 7, "kinetic_energy_and_motion": "C 92%; bends C₂₄H₂₀B groups"}, {"frequency_cm-1": 253, "symmetry": "B2", "area_percent_of_strongest": 7, "kinetic_energy_and_motion": "C 83%, H 16%; bends C₂₄H₂₀B groups"}, {"frequency_cm-1": 272, "symmetry": "E", "area_percent_of_strongest": 4, "kinetic_energy_and_motion": "C 88%; bends C₂₄H₂₀B groups"}, {"frequency_cm-1": 278, "symmetry": "A1", "area_percent_of_strongest": 35, "kinetic_energy_and_motion": "C 84%, H 16%; bends C₂₄H₂₀B groups"}, {"frequency_cm-1": 314, "symmetry": "B1", "area_percent_of_strongest": "<1", "kinetic_energy_and_motion": "C 86%; bends C₂₄H₂₀B groups"}, {"frequency_cm-1": 413, "symmetry": "E", "area_percent_of_strongest": "<1", "kinetic_energy_and_motion": "C 71%, H 29%; bends C₂₄H₂₀B groups"}, {"frequency_cm-1": 421, "symmetry": "B1", "area_percent_of_strongest": "<1", "kinetic_energy_and_motion": "C 72%, H 28%; bends C₂₄H₂₀B groups"}, {"frequency_cm-1": 475, "symmetry": "E", "area_percent_of_strongest": "<1", "kinetic_energy_and_motion": "C 75%, H 21%; bends C₂₄H₂₀B groups"}, {"frequency_cm-1": 502, "symmetry": "B2", "area_percent_of_strongest": "<1", "kinetic_energy_and_motion": "C 75%, H 18%; bends C₂₄H₂₀B groups"}, {"frequency_cm-1": 555, "symmetry": "A1", "area_percent_of_strongest": 5, "kinetic_energy_and_motion": "C 78%, H 22%; bends C₂₄H₂₀B groups"}, {"frequency_cm-1": 609, "symmetry": "B2", "area_percent_of_strongest": 14, "kinetic_energy_and_motion": "C 74%; bends C₂₄H₂₀B groups"}, {"frequency_cm-1": 628, "symmetry": "E", "area_percent_of_strongest": 2, "kinetic_energy_and_motion": "C 85%; bends C₂₄H₂₀B groups"}, {"frequency_cm-1": 636, "symmetry": "B1", "area_percent_of_strongest": 3, "kinetic_energy_and_motion": "C 92%; bends C₂₄H₂₀B groups"}, {"frequency_cm-1": 638, "symmetry": "E", "area_percent_of_strongest": "<1", "kinetic_energy_and_motion": "C 88%; bends C₂₄H₂₀B groups"}, {"frequency_cm-1": 683, "symmetry": "A1", "area_percent_of_strongest": 6, "kinetic_energy_and_motion": "C 92%"}, {"frequency_cm-1": 729, "symmetry": "E", "area_percent_of_strongest": "<1", "kinetic_energy_and_motion": "H 51%, C 49%; bends C₂₄H₂₀B groups"}, {"frequency_cm-1": 732, "symmetry": "B2", "area_percent_of_strongest": "<1", "kinetic_energy_and_motion": "H 67%, C 33%; bends C₂₄H₂₀B groups"}, {"frequency_cm-1": 742, "symmetry": "A1", "area_percent_of_strongest": 1, "kinetic_energy_and_motion": "H 57%, C 43%; bends C₂₄H₂₀B groups"}, {"frequency_cm-1": 758, "symmetry": "E", "area_percent_of_strongest": 1, "kinetic_energy_and_motion": "C 48%, H 47%; bends C₂₄H₂₀B groups"}, {"frequency_cm-1": 766, "symmetry": "B2", "area_percent_of_strongest": "<1", "kinetic_energy_and_motion": "C 71%, H 25%; bends C₂₄H₂₀B groups"}, {"frequency_cm-1": 800, "symmetry": "A1", "area_percent_of_strongest": 3, "kinetic_energy_and_motion": "C 57%, H 43%; bends C₂₄H₂₀B groups"}, {"frequency_cm-1": 865, "symmetry": "E", "area_percent_of_strongest": "<1", "kinetic_energy_and_motion": "B 52%, C 35%"}, {"frequency_cm-1": 875, "symmetry": "B2", "area_percent_of_strongest": 10, "kinetic_energy_and_motion": "C 37%, B 36%, H 26%"}, {"frequency_cm-1": 884, "symmetry": "E", "area_percent_of_strongest": "<1", "kinetic_energy_and_motion": "H 78%, C 21%; bends C₂₄H₂₀B groups"}, {"frequency_cm-1": 886, "symmetry": "B1", "area_percent_of_strongest": "<1", "kinetic_energy_and_motion": "H 79%, C 21%; bends C₂₄H₂₀B groups"}, {"frequency_cm-1": 938, "symmetry": "E", "area_percent_of_strongest": "<1", "kinetic_energy_and_motion": "H 69%, C 29%; bends C₂₄H₂₀B groups"}, {"frequency_cm-1": 947, "symmetry": "B2", "area_percent_of_strongest": "<1", "kinetic_energy_and_motion": "H 57%, C 37%; bends C₂₄H₂₀B groups"}, {"frequency_cm-1": 951, "symmetry": "A1", "area_percent_of_strongest": 1, "kinetic_energy_and_motion": "H 71%, C 29%; bends C₂₄H₂₀B groups"}, {"frequency_cm-1": 995, "symmetry": "E", "area_percent_of_strongest": "<1", "kinetic_energy_and_motion": "H 71%, C 29%; bends C₂₄H₂₀B groups"}, {"frequency_cm-1": 1003, "symmetry": "B1", "area_percent_of_strongest": "<1", "kinetic_energy_and_motion": "H 72%, C 28%; bends C₂₄H₂₀B groups"}, {"frequency_cm-1": 1010, "symmetry": "B2", "area_percent_of_strongest": "<1", "kinetic_energy_and_motion": "H 69%, C 31%; bends C₂₄H₂₀B groups"}, {"frequency_cm-1": 1013, "symmetry": "B2", "area_percent_of_strongest": 1, "kinetic_energy_and_motion": "C 81%, H 19%; bends C₂₄H₂₀B groups"}, {"frequency_cm-1": 1013, "symmetry": "A1", "area_percent_of_strongest": 70, "kinetic_energy_and_motion": "C 60%, H 40%; bends C₂₄H₂₀B groups"}, {"frequency_cm-1": 1015, "symmetry": "E", "area_percent_of_strongest": 9, "kinetic_energy_and_motion": "C 91%"}, {"frequency_cm-1": 1016, "symmetry": "E", "area_percent_of_strongest": "<1", "kinetic_energy_and_motion": "H 79%, C 21%; bends C₂₄H₂₀B groups"}, {"frequency_cm-1": 1019, "symmetry": "A1", "area_percent_of_strongest": 31, "kinetic_energy_and_motion": "C 52%, H 48%; bends C₂₄H₂₀B groups"}, {"frequency_cm-1": 1046, "symmetry": "B2", "area_percent_of_strongest": "<1", "kinetic_energy_and_motion": "C 60%, H 39%"}, {"frequency_cm-1": 1046, "symmetry": "E", "area_percent_of_strongest": 2, "kinetic_energy_and_motion": "C 63%, H 36%"}, {"frequency_cm-1": 1048, "symmetry": "A1", "area_percent_of_strongest": 21, "kinetic_energy_and_motion": "C 67%, H 33%"}, {"frequency_cm-1": 1092, "symmetry": "E", "area_percent_of_strongest": "<1", "kinetic_energy_and_motion": "H 54%, C 46%; bends C₂₄H₂₀B groups"}, {"frequency_cm-1": 1094, "symmetry": "B1", "area_percent_of_strongest": "<1", "kinetic_energy_and_motion": "H 56%, C 44%; bends C₂₄H₂₀B groups"}, {"frequency_cm-1": 1128, "symmetry": "A1", "area_percent_of_strongest": 15, "kinetic_energy_and_motion": "C 74%, H 26%"}, {"frequency_cm-1": 1137, "symmetry": "E", "area_percent_of_strongest": 4, "kinetic_energy_and_motion": "C 63%, H 21%, B 16%"}, {"frequency_cm-1": 1172, "symmetry": "E", "area_percent_of_strongest": "<1", "kinetic_energy_and_motion": "H 92%; bends C₂₄H₂₀B groups"}, {"frequency_cm-1": 1172, "symmetry": "B1", "area_percent_of_strongest": 2, "kinetic_energy_and_motion": "H 92%; bends C₂₄H₂₀B groups"}, {"frequency_cm-1": 1174, "symmetry": "B2", "area_percent_of_strongest": "<1", "kinetic_energy_and_motion": "C 59%, B 23%, H 18%"}, {"frequency_cm-1": 1197, "symmetry": "E", "area_percent_of_strongest": 1, "kinetic_energy_and_motion": "H 86%; bends C₂₄H₂₀B groups"}, {"frequency_cm-1": 1198, "symmetry": "A1", "area_percent_of_strongest": 8, "kinetic_energy_and_motion": "H 86%; bends C₂₄H₂₀B groups"}, {"frequency_cm-1": 1200, "symmetry": "B2", "area_percent_of_strongest": 3, "kinetic_energy_and_motion": "H 85%; bends C₂₄H₂₀B groups"}, {"frequency_cm-1": 1316, "symmetry": "E", "area_percent_of_strongest": "<1", "kinetic_energy_and_motion": "C 65%, H 34%; stretches C–C antisymmetrically"}, {"frequency_cm-1": 1316, "symmetry": "B1", "area_percent_of_strongest": "<1", "kinetic_energy_and_motion": "C 66%, H 34%; stretches C–C antisymmetrically"}, {"frequency_cm-1": 1348, "symmetry": "B1", "area_percent_of_strongest": "<1", "kinetic_energy_and_motion": "C 56%, H 44%"}, {"frequency_cm-1": 1355, "symmetry": "E", "area_percent_of_strongest": "<1", "kinetic_energy_and_motion": "C 57%, H 43%"}, {"frequency_cm-1": 1451, "symmetry": "E", "area_percent_of_strongest": "<1", "kinetic_energy_and_motion": "C 57%, H 43%"}, {"frequency_cm-1": 1458, "symmetry": "B1", "area_percent_of_strongest": "<1", "kinetic_energy_and_motion": "C 58%, H 42%; stretches C–C"}, {"frequency_cm-1": 1500, "symmetry": "E", "area_percent_of_strongest": "<1", "kinetic_energy_and_motion": "C 54%, H 45%"}, {"frequency_cm-1": 1504, "symmetry": "B2", "area_percent_of_strongest": "<1", "kinetic_energy_and_motion": "C 55%, H 45%"}, {"frequency_cm-1": 1504, "symmetry": "A1", "area_percent_of_strongest": "<1", "kinetic_energy_and_motion": "C 55%, H 45%"}, {"frequency_cm-1": 1588, "symmetry": "E", "area_percent_of_strongest": 2, "kinetic_energy_and_motion": "C 86%; stretches C–C"}, {"frequency_cm-1": 1590, "symmetry": "B1", "area_percent_of_strongest": 1, "kinetic_energy_and_motion": "C 86%; stretches C–C"}, {"frequency_cm-1": 1605, "symmetry": "E", "area_percent_of_strongest": 11, "kinetic_energy_and_motion": "C 89%; stretches C–C"}, {"frequency_cm-1": 1608, "symmetry": "B2", "area_percent_of_strongest": 18, "kinetic_energy_and_motion": "C 88%; stretches C–C"}, {"frequency_cm-1": 1610, "symmetry": "A1", "area_percent_of_strongest": 5, "kinetic_energy_and_motion": "C 89%; stretches C–C"}, {"frequency_cm-1": 3131, "symmetry": "B2", "area_percent_of_strongest": "<1", "kinetic_energy_and_motion": "H 92%; stretches C–H"}, {"frequency_cm-1": 3131, "symmetry": "E", "area_percent_of_strongest": 1, "kinetic_energy_and_motion": "H 92%; stretches C–H"}, {"frequency_cm-1": 3134, "symmetry": "A1", "area_percent_of_strongest": 1, "kinetic_energy_and_motion": "H 92%; stretches C–H"}, {"frequency_cm-1": 3138, "symmetry": "E", "area_percent_of_strongest": 9, "kinetic_energy_and_motion": "H 92%; stretches C–H"}, {"frequency_cm-1": 3138, "symmetry": "B1", "area_percent_of_strongest": 13, "kinetic_energy_and_motion": "H 92%; stretches C–H"}, {"frequency_cm-1": 3155, "symmetry": "B2", "area_percent_of_strongest": 29, "kinetic_energy_and_motion": "H 92%; stretches C–H"}, {"frequency_cm-1": 3156, "symmetry": "E", "area_percent_of_strongest": "<1", "kinetic_energy_and_motion": "H 92%; stretches C–H"}, {"frequency_cm-1": 3158, "symmetry": "B1", "area_percent_of_strongest": 5, "kinetic_energy_and_motion": "H 92%; stretches C–H"}, {"frequency_cm-1": 3158, "symmetry": "E", "area_percent_of_strongest": "<1", "kinetic_energy_and_motion": "H 92%; stretches C–H"}, {"frequency_cm-1": 3159, "symmetry": "A1", "area_percent_of_strongest": 33, "kinetic_energy_and_motion": "H 92%; stretches C–H"}, {"frequency_cm-1": 3167, "symmetry": "E", "area_percent_of_strongest": 25, "kinetic_energy_and_motion": "H 91%; stretches C–H"}, {"frequency_cm-1": 3167, "symmetry": "A1", "area_percent_of_strongest": 68, "kinetic_energy_and_motion": "H 91%; stretches C–H"}, {"frequency_cm-1": 3168, "symmetry": "B2", "area_percent_of_strongest": "<1", "kinetic_energy_and_motion": "H 91%; stretches C–H"}], "optical_modes_by_where_symmetry_allows_them": {"Raman": "18A1 + 15B1", "Raman and infrared": "19B2 + 34E", "neither Raman nor infrared": "15A2"}, "mean_electronic_permittivity": 2.73}, "ground_state": {"method": "r²SCAN+rVV10", "program": "dft", "energy_above_hull_meV_per_atom": 133, "magnetic_order": "none"}, "notes_on_the_results": {"notes": ["The line at 114 cm⁻¹ is 88% as strong as the strongest, so a small error could make them change places.", "In the vibration at 117 cm⁻¹, with the largest move of an atom taken as 0.1 Å, the first-order changes of length include +0.01 to +0.07 Å for Rb–C (3.24 to 3.39 Å long, and changing most at 3.39).", "For the three strongest lines, the sites with at least 15% of the kinetic energy are: C4 (43%) and C2 (39%) in the A1 line at 117 cm⁻¹; C4 (37%) and C2 (34%) in the B2 line at 114 cm⁻¹; C3 (32%), C2 (21%) and H3 (20%) in the A1 line at 1013 cm⁻¹. An element's sites are numbered in the structure's order."]}, "run_times": {"this_property": ["r²SCAN+rVV10 finite-difference Γ-point phonons with their ground state (46 atoms, 3×3×3 k-mesh): 2.2 min on 16 vCPUs (AMD EPYC).", "r²SCAN DFPT permittivity and Born charges with their ground state (46 atoms, 3×3×3 k-mesh, further k-points of its own for the field's response): 17 s on 16 vCPUs (AMD EPYC).", "r²SCAN DFPT Raman tensors and χ⁽²⁾ with their ground state (46 atoms, 2×2×2 k-mesh, 3×3×3 k-mesh for the density and further k-points of its own for the field's response): 91 s on 16 vCPUs (Intel Xeon).", "Together these used 64 vCPU-minutes."]}}